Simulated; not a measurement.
{"formula": "SrGa3(BO3)4", "space_group": "R32", "property": "phonon spectrum", "method": {"name": "harmonic phonons by finite displacements in r²SCAN", "program": "The DFT code for the forces and phonopy 4.13 for the dynamical matrices, with our own scripts for the force constants, their interpolation and the sums", "known_error": "In our tests on crystals that r²SCAN makes magnetic metals, the highest optical frequency at Γ, without any longitudinal shift, was typically 4% from the measured one and at worst 19% (12 crystals), but it gave a stable ferromagnet (hcp Co) a large imaginary mode in two programs. Those tests had phonopy's usual interpolation, and not this one, which hasn't been tested against measurement. It's least sure for the softest sound waves, which it can make too stiff or too soft, and so for the displacements, above all in layers, chains or molecules."}, "notes": ["The force constants are from frozen waves at 4 distinct wavevectors, on a superlattice that is at least 12 Å across.", "The electrons are smeared by 0.15 eV, which weakens any anomaly that comes from the Fermi surface.", "The sums over the modes are given whether or not the crystal survives to each temperature, and leave out anharmonicity, thermal expansion, the electrons' part and the spins' part.", "The k-points can move a metal's low modes far: in our tests a denser mesh raised one by half in one metal, and made a large imaginary one real in another.", "The spectrum is that of this magnetic state, and weak moments that the real metal lacks could hide an instability.", "An instability that the Fermi surface causes between the calculated wavevectors could be missed, as could a weak one to a uniform strain.", "The Debye temperature is that of a Debye spectrum with the same mean frequency, and can lie far from the usual one, which rests on the sound waves.", "Wavevectors q are in the reciprocal axes of the conventional cell. After ≡ comes the shortest equivalent one.", "The remaining notes are on the crystal's structure and ground state.", "Without a U, r²SCAN can turn an insulating oxide or halide with moments into a metal.", "r²SCAN can give a metal moments that are too large, or that the real one lacks, and can choose the wrong order."], "caution": "Some of these results are doubtful; see the notes after them.", "values": {"has_imaginary_modes": false, "highest_frequency_cm-1": 1318, "optical_frequencies_at_gamma_cm-1": [67, 97, 97, 149, 149, 168, 168, 186, 186, 189, 212, 214, 214, 231, 231, 244, 264, 264, 265, 313, 313, 316, 360, 360, 375, 375, 375, 405, 405, 419, 454, 454, 469, 537, 537, 579, 581, 581, 608, 646, 646, 679, 722, 722, 736, 894, 918, 918, 1006, 1186, 1186, 1203, 1203, 1207, 1298, 1299, 1299], "frequencies_at_zone_boundary_cm-1": {"q = (1/2, 0, 1/2)": [59, 88, 110, 112, 119, 136, 149, 169, 175, 182, 184, 186, 191, 207, 213, 222, 224, 243, 249, 252, 255, 271, 273, 306, 326, 327, 346, 369, 373, 380, 381, 412, 414, 417, 451, 469, 539, 552, 569, 580, 580, 622, 641, 649, 694, 697, 733, 736, 892, 925, 956, 964, 1168, 1184, 1193, 1217, 1227, 1296, 1302, 1305], "q = (0, 1/2, 1) ≡ (1/2, 1/2, 0)": [72, 97, 120, 136, 139, 143, 151, 161, 179, 186, 189, 190, 199, 204, 204, 213, 217, 235, 243, 250, 259, 270, 273, 306, 318, 330, 342, 354, 367, 370, 377, 406, 414, 425, 444, 465, 538, 548, 562, 578, 586, 631, 638, 646, 682, 721, 727, 734, 897, 937, 943, 954, 1166, 1170, 1198, 1203, 1250, 1291, 1306, 1307], "q = (0, 0, 3/2) ≡ (0, 1, 1/2)": [111, 118, 118, 130, 130, 145, 164, 164, 171, 171, 186, 197, 197, 204, 212, 212, 212, 217, 246, 246, 268, 269, 269, 302, 302, 321, 344, 353, 353, 356, 383, 383, 384, 461, 473, 473, 543, 554, 554, 573, 573, 635, 641, 641, 694, 694, 733, 746, 896, 930, 930, 975, 1166, 1166, 1170, 1242, 1242, 1292, 1292, 1318]}, "dispersion_cm-1": {"(ζ, 0, 0)": {"ζ = 0": [0, 0, 0, 67, 97, 97, 149, 149, 168, 168, 186, 186, 189, 212, 214, 214, 231, 231, 244, 264, 264, 265, 313, 313, 316, 360, 360, 375, 375, 375, 405, 405, 419, 454, 454, 469, 537, 537, 579, 581, 581, 608, 646, 646, 679, 722, 722, 736, 894, 918, 918, 1006, 1186, 1186, 1203, 1203, 1207, 1298, 1299, 1299], "ζ = 3/4*": [88, 99, 119, 124, 134, 142, 153, 162, 166, 177, 184, 192, 198, 201, 204, 216, 229, 233, 239, 252, 261, 269, 284, 305, 320, 334, 335, 347, 361, 377, 386, 390, 417, 429, 442, 480, 539, 551, 561, 572, 586, 627, 637, 648, 682, 721, 727, 734, 894, 925, 941, 973, 1166, 1174, 1185, 1210, 1248, 1292, 1305, 1307], "ζ = 3/2": [72, 97, 120, 136, 139, 143, 151, 161, 179, 186, 189, 190, 199, 204, 204, 213, 217, 235, 243, 250, 259, 270, 273, 306, 318, 330, 342, 354, 367, 370, 377, 406, 414, 425, 444, 465, 538, 548, 562, 578, 586, 631, 638, 646, 682, 721, 727, 734, 897, 937, 943, 954, 1166, 1170, 1198, 1203, 1250, 1291, 1306, 1307]}, "(ζ, ζ, 0)": {"ζ = 0": [0, 0, 0, 67, 97, 97, 149, 149, 168, 168, 186, 186, 189, 212, 214, 214, 231, 231, 244, 264, 264, 265, 313, 313, 316, 360, 360, 375, 375, 375, 405, 405, 419, 454, 454, 469, 537, 537, 579, 581, 581, 608, 646, 646, 679, 722, 722, 736, 894, 918, 918, 1006, 1186, 1186, 1203, 1203, 1207, 1298, 1299, 1299], "ζ = 1/3*": [63, 81, 109, 122, 125, 146, 155, 155, 177, 177, 181, 194, 198, 204, 208, 210, 232, 235, 248, 249, 263, 272, 279, 297, 321, 337, 344, 357, 372, 376, 386, 406, 416, 419, 447, 464, 545, 545, 565, 578, 582, 626, 642, 647, 681, 721, 726, 734, 893, 937, 943, 959, 1170, 1174, 1200, 1202, 1243, 1292, 1305, 1305], "ζ = 1/2": [72, 97, 120, 136, 139, 143, 151, 161, 179, 186, 189, 190, 199, 204, 204, 213, 217, 235, 243, 250, 259, 270, 273, 306, 318, 330, 342, 354, 367, 370, 377, 406, 414, 425, 444, 465, 538, 548, 562, 578, 586, 631, 638, 646, 682, 721, 727, 734, 897, 937, 943, 954, 1166, 1170, 1198, 1203, 1250, 1291, 1306, 1307]}, "(0, 0, ζ)": {"ζ = 0": [0, 0, 0, 67, 97, 97, 149, 149, 168, 168, 186, 186, 189, 212, 214, 214, 231, 231, 244, 264, 264, 265, 313, 313, 316, 360, 360, 375, 375, 375, 405, 405, 419, 454, 454, 469, 537, 537, 579, 581, 581, 608, 646, 646, 679, 722, 722, 736, 894, 918, 918, 1006, 1186, 1186, 1203, 1203, 1207, 1298, 1299, 1299], "ζ = 3/4*": [96, 107, 111, 114, 125, 142, 150, 164, 176, 176, 179, 180, 187, 190, 215, 216, 232, 235, 242, 254, 256, 285, 290, 296, 320, 331, 334, 354, 365, 378, 393, 405, 420, 428, 443, 485, 530, 558, 561, 570, 591, 619, 638, 649, 686, 712, 731, 733, 893, 926, 930, 991, 1171, 1179, 1186, 1200, 1243, 1298, 1302, 1305], "ζ = 3/2": [111, 118, 118, 130, 130, 145, 164, 164, 171, 171, 186, 197, 197, 204, 212, 212, 212, 217, 246, 246, 268, 269, 269, 302, 302, 321, 344, 353, 353, 356, 383, 383, 384, 461, 473, 473, 543, 554, 554, 573, 573, 635, 641, 641, 694, 694, 733, 746, 896, 930, 930, 975, 1166, 1166, 1170, 1242, 1242, 1292, 1292, 1318]}}, "density_of_states": {"bin_width_cm-1": 100, "percent_of_modes": [3, 18, 17, 13, 8, 8, 7, 5, 2, 5, 0, 5, 5, 3]}, "mean_frequency_cm-1": 507, "mean_frequency_by_element_cm-1": {"Sr": 144, "Ga": 203, "B": 851, "O": 499}, "debye_temperature_of_the_mean_frequency_K": 973, "widest_gap_cm-1": 159, "branch_groups": [{"branches": 36, "range_cm-1": [0, 488], "kinetic_energy_percent": {"O": 60, "Ga": 25}}, {"branches": 5, "range_cm-1": [528, 591], "kinetic_energy_percent": {"O": 87, "B": 12}}, {"branches": 3, "range_cm-1": [608, 649], "kinetic_energy_percent": {"O": 83, "B": 15}}, {"branches": 4, "range_cm-1": [679, 746], "kinetic_energy_percent": {"B": 69, "O": 31}}, {"branches": 1, "range_cm-1": [892, 898], "kinetic_energy_percent": {"O": 96}}, {"branches": 3, "range_cm-1": [918, 1006], "kinetic_energy_percent": {"O": 97}}, {"branches": 5, "range_cm-1": [1165, 1250], "kinetic_energy_percent": {"B": 66, "O": 34}}, {"branches": 3, "range_cm-1": [1289, 1318], "kinetic_energy_percent": {"B": 69, "O": 31}}], "zero_point_energy_meV_per_atom": 94.4, "vibrational_free_energy_meV_per_atom": {"50 K": 94, "100 K": 93, "200 K": 86, "298 K": 73, "600 K": 2, "1000 K": -142}, "vibrational_entropy_J_per_K_mol_atoms": {"50 K": 0.7, "100 K": 3.4, "200 K": 9.9, "298 K": 15.6, "600 K": 28.8, "1000 K": 40.3}, "isochoric_heat_capacity_J_per_K_mol_atoms": {"50 K": 1.9, "100 K": 6.3, "200 K": 12.5, "298 K": 16.1, "600 K": 21.3, "1000 K": 23.4}, "isochoric_specific_heat_at_298_K_J_per_g_K": 0.606, "mean_on_site_force_constant_N_per_m": {"Sr": 137, "Ga": 207, "B": 554, "O": 325}, "rms_displacement_along_one_axis_at_298_K_Å": {"Sr": 0.084, "Ga": 0.069, "B": 0.071, "O": 0.084}, "rms_displacement_along_one_axis_at_0_K_Å": {"Sr": 0.04, "Ga": 0.038, "B": 0.052, "O": 0.056}, "rms_displacement_by_axis_at_298_K_Å": {"Sr": {"c": 0.084, "perpendicular to c": 0.084}, "Ga": {"c": 0.073, "perpendicular to c": 0.067}, "B": {"c": 0.078, "perpendicular to c": 0.068}, "O": {"c": 0.094, "perpendicular to c": 0.079}}}, "structure": {"cell": {"a": 9.497, "c": 7.665}, "sites": [["Sr", "3a", 0, 0, 0], ["Ga", "9d", 0.5547, 0, 0], ["B", "3b", 0, 0, 0.5], ["B", "9e", 0.442, 0, 0.5], ["O", "9e", 0.5889, 0, 0.5], ["O", "9e", 0.855, 0, 0.5], ["O", "18f", 0.0302, 0.2204, 0.1944]], "relaxed_in": "r²SCAN", "starting_structure": "a calculated one from the Alexandria database"}, "ground_state": {"method": "r²SCAN", "program": "dft", "energy_above_hull_meV_per_atom": 84, "magnetic_order": "ferromagnetic", "kind_of_order_is_decided_in_this_method": false}, "notes_on_the_results": {"notes": ["For the interpolation, each force constant is shared among its pair's periodic images, with weights that fall as the seventh power of their distance, and the shares are then adjusted to meet Born and Huang's conditions of rotational invariance and zero stress. That leaves the modes at the superlattice's own wavevectors as they were calculated.", "The zone's boundary is listed only where a wave doubles the cell. The softest mode there has 46% of its kinetic energy on Sr, 25% on O and 25% on Ga. Sr moves furthest.", "It's calculated as a metal, without LO–TO splitting, so if the real crystal has a gap, the top of each band of modes may be too low.", "The forces are those of its calculated ferromagnetic order at 0 K.", "The dispersion's lines are in the reciprocal axes of the conventional cell, and run from Γ up to the wave that doubles the primitive cell. A point with * is interpolated, which is least sure for the lowest branches, and can make a real mode imaginary, or an imaginary one real.", "The remaining notes are on the crystal's structure and ground state.", "The magnetic order is undecided, since a rougher run with opposed spins, which are slight within the atomic spheres, ended near or below parallel spins and wasn't followed up.", "The ground state's Fermi level lies about 0.2 eV below a gap of about 5.2 eV, with 1 hole between them for every 20 atoms. A functional without exact exchange, or a high symmetry, can spread out a carrier that the real crystal traps."]}, "run_times": {"this_property": ["r²SCAN single point, 102 runs (spin-polarised): from 9 s (20 atoms, 6×6×6 k-mesh) to 3.1 min (40 atoms, 108 k-points) on 16 vCPUs, summing to 1.7 h.", "phonopy, phonon spectrum and thermal properties from given force constants (20 atoms): 1 s on 4 vCPUs (AMD EPYC).", "phonopy, phonon spectrum and thermal properties from given force constants (20 atoms): 4 s on 1 vCPU (Intel Xeon).", "phonopy, phonon density of states from given force constants (20 atoms): 1 s on 1 vCPU (Intel Xeon).", "phonopy, phonon dispersion from given force constants (20 atoms): 1 s on 1 vCPU (Intel Xeon).", "Together these used 27 vCPU-hours."]}}